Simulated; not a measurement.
{"formula": "CaSn2Br6", "space_group": "C2/m", "property": "spin–orbit splittings at the band edges", "method": {"name": "r²SCAN with spin–orbit coupling", "program": "dft", "known_error": "In our tests on 11 semiconductors with no atom heavier than tellurium, r²SCAN's split-off energies were typically 5% under the measured ones (in Carrier and Wei, arXiv:cond-mat/0403409), while its gaps are usually too narrow, and its spin splittings have had only one test against measurement (Sakano et al., arXiv:1205.3005)."}, "notes": ["The bands, and so the gap, were made self-consistent with spin–orbit coupling, with no atom moved.", "The crystal has an inversion, which with time reversal keeps every level twofold, so no band's spins are split.", "Coordinates of k are in the reciprocal axes of the conventional cell.", "The remaining notes are on the crystal's structure and ground state.", "The gap of a halide in r²SCAN+rVV10 is typically 25 to 35% too narrow, by our tests."], "caution": "The crystal's structure or ground state is in some doubt; see the notes after the results.", "structure": {"cell": {"a": 14.457, "b": 4.249, "c": 9.07, "beta": 86.98}, "sites": [["Ca", "2a", 0, 0, 0], ["Sn", "4i", 0.3811, 0, 0.6257], ["Br", "4i", -0.0358, 0, 0.3104], ["Br", "4i", 0.2487, 0, 0.3274], ["Br", "4i", 0.3692, 0, 0.9413]], "relaxed_in": "r²SCAN+rVV10", "starting_structure": "a calculated one from the Alexandria database"}, "values": {"r²SCAN_gap_without_the_coupling_eV": 2.77, "r²SCAN_gap_with_the_coupling_eV": 2.71, "valence_top_at": "zone-boundary point k = (1, 0, 0)", "conduction_bottom_at": "zone-boundary point k = (1, 0, 0.5)", "valence_spin_splitting_meV": 0, "valence_spin_splitting_coefficient_α_eV_Å": 0, "conduction_spin_splitting_meV": 0, "conduction_spin_splitting_coefficient_α_eV_Å": 0}, "ground_state": {"method": "r²SCAN+rVV10", "program": "dft", "energy_above_hull_meV_per_atom": 7, "magnetic_order": "none"}, "notes_on_the_results": {"notes": ["Without the coupling, neither edge is a threefold level that lies clear of the other bands, so no split-off energy is given.", "The remaining notes are on the crystal's structure and ground state.", "The crystal's relaxation moved far from the starting structure."]}, "run_times": {"this_property": ["r²SCAN single point, 2 runs (9 atoms): 12 s (40 k-points) and 18 s (144 k-points) on 4 vCPUs (Intel Xeon).", "r²SCAN single point with band energies (9 atoms, 40 k-points, bands at 86 k-points): 15 s on 16 vCPUs (Intel Xeon).", "r²SCAN single point with band energies (9 atoms, 40 k-points, bands at 22 k-points): 19 s on 4 vCPUs (Intel Xeon).", "r²SCAN+SOC single point with band energies (9 atoms, 40 k-points, with a search for the band edges over many further k-points): 13 s on 16 vCPUs (Intel Xeon).", "Together these used 11 vCPU-minutes."]}}